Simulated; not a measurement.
{"formula": "Rb3SBr", "space_group": "Pnma", "property": "relaxed structure and formation energy", "method": {"name": "r²SCAN+rVV10", "program": "dft"}, "notes": ["A learned potential took the relaxation's first steps, and DFT finished it. No distortion of lower symmetry was looked for, except any that an order of spins or orbitals brings, so the crystal may be unstable against one.", "The hull is built from a list of measured and predicted phases of these elements, in the same method. Most of those were relaxed by a learned potential and then loosely by DFT, which in a few left the potential's cell as it was.", "A label such as Rb1 counts that element's sites, in the structure's order.", "The formation energy is relative to bcc Rb, orthorhombic S₈ and solid Br₂.", "Our list of phases has no other structure of this formula, so none was compared.", "The gap in r²SCAN+rVV10 is typically 20 to 30% too narrow, by our tests."], "values": {"formation_energy_eV_per_atom": -1.496, "energy_above_hull_meV_per_atom": 34, "cohesive_energy_eV_per_atom": 2.91, "band_gap_eV": 2.1, "gap_is_direct": true, "least_direct_gap_eV": 2.1, "density_g_per_cm3": 3.22, "volume_Å3_per_atom": 37.96, "magnetic_order": "none", "dimensions_of_bonding": 3, "is_polar": false, "nearest_neighbours_Å": {"Rb–S": 3.13, "Rb–Br": 3.44}, "neighbours": {"Rb1": "3 S (2 at 3.22 and 1 at 3.35 Å) and 2 Br at 3.61 and 3.86 Å", "Rb2": "1 S at 3.13 Å and 4 Br (2 at 3.44 and 2 at 3.49 Å) [RbSBr₄ square pyramid]", "Rb3": "3 S (2 at 3.25 and 1 at 3.37 Å) and 2 Br at 3.73 Å [RbS₃Br₂ square pyramid]", "S": "7 Rb at 3.13 to 3.37 Å", "Br": "8 Rb at 3.44 to 3.86 Å"}, "shortest_distances_of_other_pairs_Å": {"Rb–Rb": 3.75}, "lowest_mixture_of_other_formulas": [{"formula": "Rb2S", "space_group": "Fm-3m", "share_of_atoms": 0.6, "formation_energy_eV_per_atom": -1.227, "structure_is_from": "the Materials Project"}, {"formula": "RbBr", "space_group": "Pm-3m", "share_of_atoms": 0.4, "formation_energy_eV_per_atom": -1.985, "structure_is_from": "the Materials Project"}], "energy_above_that_mixture_meV_per_atom": 34}, "structure": {"cell": {"a": 8.46, "b": 4.965, "c": 18.077}, "sites": [["Rb", "4c", 0.0124, 0.25, 0.0952], ["Rb", "4c", 0.1375, 0.25, 0.712], ["Rb", "4c", 0.3667, 0.25, 0.952], ["S", "4c", 0.2655, 0.25, 0.5497], ["Br", "4c", 0.1508, 0.25, 0.2985]], "relaxed_in": "r²SCAN+rVV10", "before_relaxation": {"source": "a calculated one from the Alexandria database", "space_group": "Pnma", "cell": {"a": 8.74, "b": 4.96, "c": 19.1}, "sites": [["Rb", "4c", 0.0149, 0.25, 0.0894], ["Rb", "4c", 0.1459, 0.25, 0.7047], ["Rb", "4c", 0.3695, 0.25, 0.9517], ["S", "4c", 0.2616, 0.25, 0.5465], ["Br", "4c", 0.1543, 0.25, 0.2969]]}}, "notes_on_the_results": {"notes": ["The RbBr in the mixture lies 3 meV per atom below its usual form, which is in space group Fm-3m (COD 9009737).", "No moments survive from a start with parallel spins.", "The band gap is direct, at Γ."], "on_the_method": {"known_error": "On compounds with a large volume per atom in our tests, it missed measured formation enthalpies by 0.06 eV per atom and volumes by 1.7% on average. Its competing phases and elements may have used any of our builds. Put on one zero, their energies agreed within 0.13 meV per atom in nine of ten, but about one magnetic run in fifty ended in another state."}}, "run_times": {"relaxation_and_ground_state": ["The learned potential PET-MAD, first guess at the structure, which DFT may not use (20 atoms): 10 s on 4 vCPUs (Intel Xeon).", "r²SCAN+rVV10 single point (20 atoms, 12 k-points, spin-polarised): 30 s on 4 vCPUs (Intel Xeon).", "r²SCAN+rVV10 relaxation, 2 runs (20 atoms): 17 s (48 k-points, 2 steps) and 29 s (12 k-points, 7 steps) on 16 vCPUs (Intel Xeon).", "r²SCAN+rVV10 single point with band energies (20 atoms, 12 k-points, bands at 36 k-points): 10 s on 16 vCPUs (Intel Xeon).", "r²SCAN+rVV10 single point with band energies (20 atoms, 12 k-points, bands at 4 k-points): 18 s on 4 vCPUs (Intel Xeon).", "Together these used 19 vCPU-minutes."]}}